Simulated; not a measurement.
{"formula": "PtS2", "space_group": "P-3m1", "property": "refractive index and optical absorption", "method": {"name": "r²SCAN+rVV10 by independent particles, moved to HSE06's gap, without excitons, local fields, phonons or spin–orbit coupling", "program": "dft", "known_error": "In our tests on 54 crystals with direct gaps over 1.2 eV, it missed the refractive index measured below the gap by 3% on average, while Abbe numbers were about a quarter too high, and absorption near the edge was often only half the measured."}, "notes": ["Local fields would lower the index and the absorption most for light polarised perpendicular to its layers. In our tests on four layered semiconductors, that index less the one within the layers was 0.2 to 0.6 too high, so a large birefringence may be half the real one, and a small one many times too small or of the wrong sign. If p, d or f levels of Pt form a band edge, spin–orbit coupling mixes them, which can brighten a weak or forbidden transition, though not one that parity forbids, and can shrink the spread between polarisations.", "The onsets share the error of HSE06's gap. In our tests on nine compounds of Pd, Pt or Ir without moments, none an oxide, fluoride or chloride, HSE06 missed the measured gap by 0.3 eV on average, either way.", "Coordinates of k are in the reciprocal axes of the conventional cell."], "caution": "Some of these results are doubtful; see the notes after them.", "values": {"refractive_index_at_long_wavelengths": 3.74, "electronic_permittivity": 14.0, "refractive_index_at_589_nm": 5.45, "refractive_index_at_589_nm_by_polarisation": {"across c": 5.83, "along c": 4.65}, "birefringence_at_long_wavelengths": 0.57, "birefringence_at_589_nm": 1.175, "abbe_number": null, "onset_of_direct_absorption_at_1_per_μm_eV": 1.63, "onset_above_band_gap_eV": 0.4, "onset_of_direct_absorption_at_10_per_μm_eV": 2.02, "direct_absorption_at_589_nm_per_μm": 19, "efficiency_of_an_ideal_solar_cell_0.5_μm_thick_by_direct_absorption_percent": 20.7}, "structure": {"cell": {"a": 3.552, "c": 5.128}, "sites": [["Pt", "1a", 0, 0, 0], ["S", "2d", "1/3", "2/3", 0.2391]], "relaxed_in": "r²SCAN+rVV10", "starting_structure": "a calculated one from the Open Quantum Materials Database"}, "ground_state": {"method": "r²SCAN+rVV10", "program": "dft", "energy_above_hull_meV_per_atom": 0, "magnetic_order": "none"}, "notes_on_the_results": {"notes": ["Every transition is moved up by 0.59 eV, which makes the least direct gap 1.62 eV, as in HSE06. The band gap in HSE06 is 1.23 eV, and without phonons nothing is absorbed between the two.", "The transition across r²SCAN+rVV10's least direct gap, at a point near k = (0, 0.26, 0.28), is weak: its Kane energy 2|p|²/m is 0.94 eV, as a mean over polarisations (0.14 across c and 2.5 along c). The first transition at that point whose mean Kane energy is 1 eV or more lies 0.95 eV higher.", "Some polarisation reaches 1 per μm at 1.62 eV, and at 1.78 eV all of them do, a spread of 0.17 eV. By axis, it is first reached at 1.78 eV across c and 1.62 eV along c.", "Up to 9 eV, the mean ε₂, smoothed, has peaks of 20 at 2.5 eV, 18 at 3.8 eV, 6.7 at 6.6 eV and 6.9 at 8.3 eV.", "Light of 589 nm lies above the direct gap, so the index there is the real part of a complex one, which we haven't tested and which can change fast with the wavelength. The mean index doesn't rise from 656 nm to 486, where it is 4.83 and 4.61, so it has no Abbe number.", "Sunlight (AM1.5G) offers 38.7 mA/cm² above the band gap of 1.23 eV, of which a film 500 nm thick on a mirror, with no reflection at its front, absorbs 24.5 by direct transitions. With only the radiative loss of a perfect absorber with that gap, a film's efficiency would be 20.7%. With so indirect a gap a real film also absorbs with a phonon's help, as silicon does, and could be far more efficient.", "Spin–orbit coupling, which is left out, widens the least direct gap by 0.07 eV, and may move the onsets by as much.", "The remaining notes are on the crystal's structure and ground state.", "The crystal's relaxation began in space group C2/m with 3 atoms in the primitive cell, and ended within 0.03 Å of the higher symmetry of space group P-3m1.", "At its size, the gap in r²SCAN+rVV10 is typically 20 to 40% too narrow, by our tests, and can be under half the real one."]}, "run_times": {"this_property": ["HSE06 single point with band energies (3 atoms, 288 k-points, bands at 3 k-points): 8 s on 16 vCPUs (AMD EPYC).", "HSE06 single point (3 atoms, 288 k-points): 8 s on 16 vCPUs (AMD EPYC).", "r²SCAN+rVV10 single point with independent-particle optics, 2 runs (3 atoms, 700 k-points): 6 s (1 k-point for the optics, 10 empty bands) and 96 s (17 empty bands) on 4 vCPUs (AMD EPYC).", "Together these used 11 vCPU-minutes."]}}